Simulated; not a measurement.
{"material": "amorphous Si₆₅B₂₉Y₆ oxynitride with 38% N", "family": "silicate glasses and oxynitrides", "design": {"base": "Si", "second": "B", "second_percent": 29, "third": "Y", "third_percent": 6, "fourth": null, "fourth_percent": 0, "nitrogen": 38}, "nominal_atomic_percent": {"B": 11.45, "N": 23.0, "O": 37.53, "Si": 25.66, "Y": 2.37}, "method": "The learned potential PET-MAD-S 1.6 cooled 6 melts of about 100 atoms (starting temperature 3700 to 4100 K) at 100 to 110 K/ps, with its pressure corrected to DFT's, to 45% of their starting temperature, and then to 300 K in a few ps. r²SCAN+rVV10 then relaxed each glass's atoms and volume at 0 K. Springs kept the hot anions from pairing. So fast a quench leaves more disorder than a real glass has, and the composition may really crystallise or unmix. VASP then calculated the cells in r²SCAN+rVV10 at one k-point, without spin. A cell counts as relaxed if no force is over 0.15 eV/Å. A learned potential proposes how the ions follow a strain or a field, and directions in which it slides are pinned. That can leave one cell's modulus a fifth too high. The moduli are Voigt's averages, an upper bound. Neighbours are counted within 1.32 times the cation's usual distance to its three nearest anions, and their means are over the cations. The mean bond length averages each kind of bond's median. The formation energy is from the elements' crystals and molecules, whose runs had their own cutoff and k-meshes, with no correction. The electrons' responses are plain r²SCAN's. The spectrum is of independent electrons on a finer mesh, with the empty bands raised by HSE06's shift. Tauc's line is fitted where α is 30,000 to 200,000 per cm, and no gap is given where it ends well below the cells' lowest transitions. The index is at 633 nm, from ε∞ in a finite field, with that spectrum's dispersion.", "check_against_measurements": {"summary": "Against measurements on dense films and bulk glasses of oxides and oxynitrides, this method's mean error, and its root-mean-square error in a change, were: density 1% low and 5% (45 cases); Young's modulus 18% low and 21% (29 cases); index 1% high and 3% (34 cases); dielectric constant κ 3% low and 37% (76 cases); Tauc gap 13% low and 23% (31 cases, and 1 with no value). Over amorphous materials of all sorts, they were 1% high and 2% for 50 bond lengths, and 1% high and 13% for 53 coordination numbers. No formation energy or thermal conductivity was compared.", "properties": {"density": {"bar": "met", "least_change_taken_as_resolved": "12%"}, "Young's modulus": {"bar": "missed, with an error in a change of 21% (23% among films), against a bar of 11% and 64% for predicting no change", "least_change_taken_as_resolved": "26%"}, "refractive index": {"bar": "missed, with an error in a change of 4.1% among films, against a bar of 3.5% and 19% for predicting no change", "least_change_taken_as_resolved": "7%"}, "dielectric constant κ": {"bar": "missed, with an error in a change of 37% (45% among films), against a bar of 15% and 90% for predicting no change", "least_change_taken_as_resolved": "57%"}, "Tauc gap": {"bar": "missed, with an error in a change of 23%, against a bar of 9% and 39% for predicting no change", "least_change_taken_as_resolved": "26%"}, "mean bond length": {"bar": "missed, with an error in a change of 2.7% among films, against a bar of 2% and 22% for predicting no change", "least_change_taken_as_resolved": "4%"}, "mean coordination number": {"bar": "missed, with an error in a change of 13% (15% among films), against a bar of 10% and 69% for predicting no change", "least_change_taken_as_resolved": "17%"}}}, "caution": "Some of these results are doubtful; see the notes after them.", "density_g_per_cm3": {"mean": 2.663, "standard_error": 0.041, "cells": 6}, "youngs_modulus_gpa": {"mean": 111.677, "standard_error": 7.789, "cells": 6}, "refractive_index": {"mean": 1.721, "standard_error": 0.011, "cells": 4}, "static_dielectric_constant": {"mean": 6.122, "standard_error": 0.155, "cells": 4}, "tauc_gap_ev": {"mean": 5.244, "standard_error": 0.215, "cells": 4}, "mean_coordination": {"mean": 3.845, "standard_error": 0.026, "cells": 6}, "mean_bond_length_angstrom": {"mean": 1.688, "standard_error": 0.007, "cells": 6}, "formation_energy_ev_per_atom": {"mean": -2.123, "standard_error": 0.013, "cells": 6}, "reuss_lower_bound_on_youngs_modulus_gpa": 99.623, "neighbours": {"B": {"N": {"number": 1.493, "median_distance_angstrom": 1.444}, "O": {"number": 1.435, "median_distance_angstrom": 1.372}}, "N": {"B": {"number": 0.741, "median_distance_angstrom": 1.444}, "Si": {"number": 2.05, "median_distance_angstrom": 1.729}, "Y": {"number": 0.23, "median_distance_angstrom": 2.427}}, "O": {"B": {"number": 0.438, "median_distance_angstrom": 1.372}, "Si": {"number": 1.5, "median_distance_angstrom": 1.631}, "Y": {"number": 0.252, "median_distance_angstrom": 2.393}}, "Si": {"N": {"number": 1.839, "median_distance_angstrom": 1.729}, "O": {"number": 2.187, "median_distance_angstrom": 1.631}}, "Y": {"N": {"number": 2.286, "median_distance_angstrom": 2.427}, "O": {"number": 4.071, "median_distance_angstrom": 2.393}}}, "spectrum": {"note": "Near and below the gap it includes the defect states that so fast a quench leaves.", "photon_energy_ev": [4.2, 4.7, 5.2, 5.7, 6.2, 6.7, 7.2, 7.7, 8.2], "epsilon_2": [0.0, 0.019, 0.034, 0.138, 0.29, 0.584, 0.92, 1.299, 1.733]}, "notes_on_the_results": {"known_limit": "Over the 6 cells of amorphous Si₆₅B₂₉Y₆ oxynitride with 38% N, 6 of the 69 B atoms have only two neighbours. The learned potential's fast quench often leaves such atoms, so boron's coordination here, and the properties that depend on it, needn't be a real glass's.", "remarks": ["HSE06's highest filled and lowest empty levels at Γ, which may be a defect's, lie 4.43, 5.22, 4.82, 4.48 eV apart in the cells. It puts the six levels on each side of the gap 0.98 eV further apart, on average, than r²SCAN does.", "Tauc's line is fitted to the cells' mean r²SCAN spectrum of independent electrons, raised by that much, where α is 30,000 to 200,000 cm⁻¹. α first reaches 10,000 cm⁻¹ at 5.50 eV and 100,000 cm⁻¹ at 6.75 eV.", "The cells' own indices are 1.743, 1.724, 1.692, 1.724, and those cells' mean density is 2.712 g/cm³."]}, "run_times": ["melt and quench on the learned potential PET-MAD-S 1.6 (with VASP's single points, to correct its pressure), 6 runs (99 to 104 atoms): 7,289 to 7,922 s each on 4 vCPUs (AMD EPYC).", "r²SCAN+rVV10 relaxation in VASP, 6 runs (99 to 104 atoms): 202 to 665 s each on 16 vCPUs (AMD EPYC, Intel Xeon).", "r²SCAN response to a field in VASP, 4 runs (99 to 101 atoms): 1,234 to 2,147 s each on 16 vCPUs (AMD EPYC).", "r²SCAN+rVV10 force constants in VASP, 4 runs (99 to 101 atoms): 417 to 691 s each on 16 vCPUs (AMD EPYC, Intel Xeon).", "r²SCAN+rVV10 elastic constants in VASP, 6 runs (99 to 104 atoms): 580 to 1,120 s each on 16 vCPUs (AMD EPYC, Intel Xeon).", "HSE06 levels in VASP, 4 runs (99 to 101 atoms): 106 to 188 s each on 16 vCPUs (AMD EPYC, Intel Xeon).", "r²SCAN optical spectrum in VASP, 4 runs (99 to 101 atoms): 349 to 516 s each on 16 vCPUs (AMD EPYC, Intel Xeon)."]}